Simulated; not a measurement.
{"material": "an amorphous solid of 81.5% SiO₂, 18.5% Na₂O by moles", "nominal_atomic_percent": {"Na": 12.33, "O": 60.5, "Si": 27.17}, "how_its_cells_were_made": "The learned potential PET-MAD-S 1.6 cooled 6 melts of about 98 atoms (starting temperature 3900 to 4300 K) at 86 to 95 K/ps, with its pressure corrected to DFT's, to 45% of their starting temperature, and then to 300 K in a few ps. VASP, in r²SCAN+rVV10 without spin, then relaxed each glass's atoms and volume at 0 K. Springs kept the hot anions from pairing. So fast a quench leaves more disorder than a real glass has, and the composition may really crystallise or unmix.", "cells": 6, "density": {"method": "The volume that VASP's r²SCAN+rVV10 gave after the learned potential's quench.", "known_error": "It was 4% from the measured density (root mean square) in 45 oxide glasses and dense films.", "g_per_cm3": 2.33}, "thermal_conductivity": {"method": "Calculated by the harmonic theory of Allen and Feldman, in r²SCAN+rVV10 without spin, by our plane-wave PAW DFT code. That relaxed each cell's atoms again at its volume, to 0.003 eV/Å, and found its force constants by perturbation theory, at 500 eV and Γ. They were interpolated to 4×4×4 wavevectors, with the long-ranged forces of the Born charges. A mode's diffusivity sums its couplings to the others by the heat flux, and we gave that sum's delta function a Gaussian's standard deviation of 1.3 to 1.4 meV, which is four spacings of the lower half of the modes. The modes have Bose–Einstein statistics, and the structure is frozen at every temperature. Anharmonicity, the long free paths of sound waves, any electrons' heat and a film's interfaces are left out.", "known_error": "It usually reads low, and it failed its check on films. For about 55 bulk oxide glasses at room temperature, it gave a median 0.8 of the measured value, and 0.65 to 1.1 for eight in ten. About a quarter of those were measured as diffusivities, which we multiplied by our own heat capacities. For 19 oxide and nitride films the median was 0.8 too, but that range was 0.5 to 1.6, and it predicted the changes between one laboratory's films no better than assuming none. In–Zn and In–Ga–Zn oxides read 0.45 to 0.75, and no oxide of Hf or Zr could be checked. Other temperatures are nearly unchecked, and the cold values can be much lower still, as Si₃N₄'s was at 100 K.", "numerical_tests": "In tests on three to fourteen oxide cells each, other k-points, a higher cutoff or HSE06 moved the value at 300 K by under 2%. Twice the atoms moved Al₂O₃'s by 2%, and SiO₂'s by −1 ± 8%. VASP's force constants, with our own sum, agreed within 3% in two cells.", "at_300_k_w_per_m_k": 0.815, "its_standard_error_over_the_cells": 0.01, "by_cell_at_300_k_w_per_m_k": {"1": 0.812, "2": 0.816, "3": 0.816, "4": 0.805, "5": 0.867, "6": 0.775}, "thermal_diffusivity_at_300_k_mm2_per_s": 0.441, "by_temperature_w_per_m_k": {"100 K": 0.427, "150 K": 0.581, "200 K": 0.686, "250 K": 0.76, "300 K": 0.815, "400 K": 0.892, "500 K": 0.941, "600 K": 0.973}}, "minimum_thermal_conductivity": {"method": "Cahill and Pohl's formula, for comparison, with the speeds of sound from Voigt's averages of VASP's r²SCAN+rVV10 elastic constants. For those a learned potential proposed how the ions follow a strain.", "known_error": "For about 75 oxides and nitrides, the value at 300 K was a median 1.0 times the measured one, and 0.7 to 1.6 for eight in ten. Such cells' Young's moduli average about a fifth under the measured ones, so the speeds are probably a tenth low.", "longitudinal_and_transverse_speeds_km_per_s": [5.23, 3.09], "at_300_k_w_per_m_k": 0.96, "at_high_temperature_w_per_m_k": 1.1}, "thermodynamics": {"method": "Our harmonic sums over the same r²SCAN+rVV10 modes of our DFT code, at constant volume.", "known_error": "They weren't checked against measurements. They leave out anharmonicity, expansion, the glass transition and the configurational entropy.", "heat_capacity_j_per_g_k": {"100 K": 0.326, "150 K": 0.484, "200 K": 0.609, "250 K": 0.71, "300 K": 0.794, "400 K": 0.919, "500 K": 1.0, "600 K": 1.06}, "vibrational_entropy_at_300_k_j_per_k_and_mole_of_atoms": 16.8, "zero_point_energy_mev_per_atom": 93.5}, "vibrations": {"method": "Our sums over the same harmonic r²SCAN+rVV10 modes and Allen–Feldman diffusivities of our DFT code, with the cells pooled. A participation ratio is 1 where all atoms share a mode's energy equally.", "known_error": "They weren't checked against measurements. In four cells of various glasses, VASP's wavenumbers agreed within about 5 cm⁻¹ (root mean square). So small a cell describes the lowest band poorly, and overstates a localised mode's participation ratio.", "columns": ["per cent of the modes", "their mean diffusivity in mm²/s", "per cent of the conductivity at 300 K", "their mean participation ratio at Γ", "per cent of the infrared intensity at Γ, by the Born charges of every cell"], "by_wavenumber_per_cm": {"0 to 100": [8.2, 0.691, 19.9, 0.31, 0.5], "100 to 200": [15.2, 0.565, 29.1, 0.35, 1.6], "200 to 300": [13.4, 0.482, 20.4, 0.4, 2.3], "300 to 400": [12.6, 0.372, 13.2, 0.45, 4.0], "400 to 500": [11.8, 0.313, 9.1, 0.44, 11.1], "500 to 600": [4.5, 0.206, 1.9, 0.36, 2.7], "600 to 700": [4.4, 0.267, 2.0, 0.34, 2.7], "700 to 800": [6.2, 0.234, 1.9, 0.27, 4.9], "800 to 900": [3.4, 0.122, 0.5, 0.18, 3.2], "900 to 1000": [4.1, 0.092, 0.3, 0.1, 21.5], "1000 to 1100": [8.6, 0.193, 1.0, 0.22, 32.8], "1100 to 1200": [6.6, 0.265, 0.8, 0.22, 10.7], "1200 to 1300": [0.9, 0.161, 0.0, 0.04, 2.1]}}, "dielectric_response": {"method": "Perturbation theory in r²SCAN+rVV10 by our DFT code, on a shifted 2×2×2 mesh, with the ions' part from the harmonic modes at Γ. One soft mode can dominate that part in a cell, so these are medians over every cell.", "known_error": "These weren't themselves checked against measurements. In 356 oxide cells both constants were a median 2% above those of a method in VASP, whose static constant erred by about 25% against measured oxides. That one was 1.6 to 1.8 times too high for five of nine films with much La or Zr, and only 0.4 to 0.6 of the four highest measured constants, those of Nb₂O₅, SrTa₂O₆, LaLuO₃ and a bismuth borate.", "electronic_dielectric_constant": 2.21, "static_dielectric_constant": 5.23, "mean_born_charges_e": {"Na": 1.07, "O": -1.6, "Si": 3.08}}, "run_times": ["r²SCAN+rVV10 relaxation, perturbation theory with a field and Allen–Feldman sums in our DFT code, 6 runs (96 to 99 atoms): 433 to 557 s each on 16 vCPUs (AMD EPYC)."]}